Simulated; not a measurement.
{"formula": "CsLuMnSe3", "space_group": "Cmcm", "property": "relaxed structure and formation energy", "method": {"name": "r²SCAN+rVV10", "program": "dft"}, "notes": ["A learned potential took the relaxation's first steps, and DFT finished it. No distortion of lower symmetry was looked for, except any that an order of spins or orbitals brings, so the crystal may be unstable against one.", "The hull is built from a list of measured and predicted phases of these elements, in the same method. Most of those were relaxed by a learned potential and then loosely by DFT, which in a few left the potential's cell as it was.", "In our tests the cohesive energies of 22 transition metals missed by 0.4 eV per atom on average, and a compound carries its elements' errors in proportion.", "A label such as Se1 counts that element's sites, in the structure's order.", "Our list of phases has no other structure of this formula, so none was compared.", "Its gap is called direct or indirect in the zone of the magnetic cell, which is twice as large as the crystal's primitive cell and folds its bands.", "Without a U, the gap in r²SCAN+rVV10 of a compound with moments on an open d shell can be several times too narrow.", "r²SCAN+rVV10 can choose the wrong magnetic order, or give one to a crystal that really has none."], "structure": {"cell": {"a": 4.098, "b": 15.82, "c": 10.822}, "sites": [["Cs", "4c", 0, 0.2596, 0.25], ["Lu", "4a", 0, 0, 0], ["Mn", "4c", 0, 0.5409, 0.25], ["Se", "4c", 0, 0.9468, 0.25], ["Se", "8f", 0, 0.3822, 0.551]], "relaxed_in": "r²SCAN+rVV10", "before_relaxation": {"source": "a calculated one, made by putting other elements into a structure from the Materials Project or the Crystallography Open Database and relaxing it with the learned potential PET-OMat", "space_group": "Cmcm", "cell": {"a": 4.178, "b": 16.244, "c": 10.909}, "sites": [["Cs", "4c", 0, 0.2583, 0.25], ["Lu", "4a", 0, 0, 0], ["Mn", "4c", 0, 0.5379, 0.25], ["Se", "4c", 0, 0.9462, 0.25], ["Se", "8f", 0, 0.386, 0.5533]]}}, "values": {"formation_energy_eV_per_atom": -1.655, "energy_above_hull_meV_per_atom": 0, "cohesive_energy_eV_per_atom": 4.48, "band_gap_eV": 2.18, "gap_is_direct": false, "least_direct_gap_eV": 2.2, "density_g_per_cm3": 5.68, "volume_Å3_per_atom": 29.23, "magnetic_order": "antiferromagnetic", "kind_of_order_is_decided_in_this_method": true, "net_moment_μB_per_formula_unit": 0.0, "dimensions_of_bonding": 3, "is_polar": false, "nearest_neighbours_Å": {"Mn–Se": 2.47, "Lu–Se": 2.82, "Cs–Se": 3.6}, "neighbours": {"Cs": "8 Se (2 at 3.60, 4 at 3.72 and 2 at 3.79 Å)", "Lu": "6 Se (4 at 2.82 and 2 at 2.83 Å) [LuSe₆ octahedron, angles 87 to 93°]", "Mn": "4 Se (2 at 2.47 and 2 at 2.53 Å) [MnSe₄ tetrahedron, angles 107 to 121°]", "Se1": "2 Mn at 2.53 Å (108° apart), 2 Lu at 2.83 Å and 2 Cs at 3.60 Å", "Se2": "1 Mn at 2.47 Å, 2 Lu at 2.82 Å and 3 Cs (2 at 3.72 and 1 at 3.79 Å)"}, "shortest_distances_of_other_pairs_Å": {"Lu–Mn": 3.45}, "lowest_mixture_of_other_formulas": [{"formula": "CsLu3Se5", "space_group": "Pnma", "share_of_atoms": 0.5, "formation_energy_eV_per_atom": -2.071, "structure_is_by_analogy": true}, {"formula": "Cs2Mn3Se4", "space_group": "Ibam", "share_of_atoms": 0.5, "formation_energy_eV_per_atom": -1.233, "structure_is_from": "the Materials Project"}], "energy_above_that_mixture_meV_per_atom": -3}, "notes_on_the_results": {"notes": ["Through its 6 Se, Lu shares edges with 2 Lu and 4 Mn, and corners with 2 Lu (Lu–Se–Lu 145°). Through its 4 Se, Mn shares edges with 4 Lu, and corners with 2 Mn (Mn–Se–Mn 108°). That count leaves out Cs.", "The formation energy is relative to bcc Cs, hcp Lu (ferromagnetic in r²SCAN+rVV10, unlike the real metal; the moments lower that metal by about 25 meV per Lu atom), antiferromagnetic δ-Mn (lower in r²SCAN+rVV10 than its usual form) and trigonal Se.", "The relaxed crystal is itself among the listed phases, one built by analogy with a form of CsHoMnSe₃."], "on_the_method": {"known_error": "On compounds with a large volume per atom in our tests, it missed measured formation enthalpies by 0.06 eV per atom and volumes by 1.7% on average. Its competing phases and elements may have used any of our builds. Put on one zero, their energies agreed within 0.13 meV per atom in nine of ten, but about one magnetic run in fifty ended in another state."}}, "run_times": {"relaxation_and_ground_state": ["r²SCAN+rVV10 single point, 4 runs (12 atoms, 48 k-points, spin-polarised): from 29 s to 42 s (light settings) on 4 vCPUs (Intel Xeon), summing to 2.3 min.", "r²SCAN+rVV10 single point, 9 runs (spin-polarised): from 8 s (24 atoms, 24 k-points, light settings) to 32 s (24 atoms, 60 k-points) on 16 vCPUs, summing to 2.4 min.", "r²SCAN+rVV10 relaxation, 2 runs (spin-polarised, 5 steps): 16 s (24 atoms, 16 k-points) and 19 s (12 atoms, 48 k-points) on 16 vCPUs.", "r²SCAN+rVV10 single point with band energies, 2 runs (24 atoms, 60 k-points, spin-polarised): 65 s (bands at 59 k-points) and 2.3 min (bands at 51 k-points) on 16 vCPUs.", "Together these used 1.8 vCPU-hours."]}}